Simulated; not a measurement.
{"formula": "BaGa2As2", "space_group": "P2/m", "property": "Bader charges", "method": {"name": "r²SCAN+rVV10, with Bader's analysis of the density", "program": "our DFT code", "known_error": "In our tests on over 100 crystals, our DFT code's and VASP's mean charges of an element differed by 0.01 e in the median, and by about 0.3 e at most, in perchlorates, where our DFT code's match a calculation with all the electrons."}, "notes": ["Sites are numbered by element in the order of the structure's list, and are given only where an element's atoms differ by 0.05 e or more.", "A Bader charge is not an oxidation state: in a salt it's usually smaller, and in an alloy it also counts how the atoms share the space.", "Our own script averages the atoms' charges, and gives any maximum of the density on a bond between two like atoms of a non-metal or metalloid to those atoms."], "caution": "The crystal's structure or ground state is in some doubt; see the notes after the results.", "structure": {"cell": {"a": 9.833, "b": 4.101, "c": 12.779, "beta": 96.05}, "sites": [["Ba", "1a", 0, 0, 0], ["Ba", "1g", 0.5, 0, 0.5], ["Ba", "2n", 0.1942, 0.5, 0.2807], ["Ga", "2m", 0.1063, 0, 0.5654], ["Ga", "2m", 0.4032, 0, 0.0527], ["Ga", "2n", 0.2039, 0.5, 0.8267], ["Ga", "2n", 0.3943, 0.5, 0.7234], ["As", "2m", 0.0655, 0, 0.7595], ["As", "2m", 0.4545, 0, 0.2495], ["As", "2n", 0.2532, 0.5, 0.0228], ["As", "2n", 0.2555, 0.5, 0.5427]], "relaxed_in": "r²SCAN+rVV10", "starting_structure": "a guess, made by putting other elements into another crystal's structure, and relaxing or resizing it with learned potentials"}, "values": {"mean_charges_e": {"Ba": 1.3, "Ga": 0.48, "As": -1.13}, "charges_of_unlike_sites_e": {"Ba1": 1.27, "Ba2": 1.27, "Ba3": 1.33, "Ga1": 0.45, "Ga2": 0.54, "Ga3": 0.47, "Ga4": 0.46}, "mean_basin_volumes_Å3": {"Ba": 27.5, "Ga": 19.1, "As": 31.2}}, "ground_state": {"method": "r²SCAN+rVV10", "program": "our DFT code", "energy_above_hull_meV_per_atom": 24, "magnetic_order": "none"}, "notes_on_the_results": {"notes": ["The remaining notes are on the crystal's structure and ground state.", "The crystal lies 24 meV per atom above another structure of this formula, a measured one (COD 4316405) in space group P2_1/c.", "In r²SCAN+rVV10, a gap as narrow as this crystal's is often half the real one, or less."]}, "run_times": {"this_property": ["Our DFT code, r²SCAN+rVV10 single point with Bader charges (20 atoms, 84 k-points): 24 s on 16 vCPUs (AMD EPYC)."]}}